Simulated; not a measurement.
{"formula": "YRh6Sb4", "space_group": "P-6m2", "property": "Mössbauer parameters", "of": {"nucleus": "121Sb"}, "method": {"name": "r²SCAN", "program": "dft", "known_error": "In our tests its isomer shifts missed 16 measured ones by 0.5 mm/s on average, and its quadrupole couplings missed 83 measured ones of various elements, three of them Sb's, by 10% in the median."}, "notes": ["The parameters are for atoms at rest. Velocities are for the γ ray of 37.13 keV. The coupling is eQVzz, for the ground level's tabulated quadrupole moment Q of −543 mb (Stone, IAEA, INDC(NDS)-0833, 2021). A site's number counts its element's sites in the structure's order.", "The isomer shift is against InSb, from the density at the nucleus by a straight line that is fitted to the measured shifts of 16 sites. In our tests that line put InSb itself at +0.47 mm/s, and not at zero. How well it ranks similar crystals hasn't been tested.", "Spin–orbit coupling is left out, which can move the gradients at and beside Sb. In our tests it moved some heavy elements' by next to nothing, and Bi's in Bi₂Se₃ by over half.", "Where the asymmetry is near 1, the signs and Vzz's axis say little."], "values": {"sites": {"Sb1": {"isomer_shift_mm_per_s": 2.76, "quadrupole_coupling_mm_per_s": 1.6, "Vzz_1e21_V_per_m2": -3.65, "asymmetry": 0, "Vzz_axis": "along c"}, "Sb2": {"isomer_shift_mm_per_s": 2.16, "quadrupole_coupling_mm_per_s": -4.82, "Vzz_1e21_V_per_m2": 11.0, "asymmetry": 0.94, "Vzz_axis": "at right angles to c"}}, "mean_isomer_shift_mm_per_s": 2.31}, "structure": {"cell": {"a": 7.591, "c": 3.982}, "sites": [["Y", "1a", 0, 0, 0], ["Rh", "3j", 0.5346, 0.4654, 0], ["Rh", "3k", 0.1986, 0.8014, 0.5], ["Sb", "1c", "1/3", "2/3", 0], ["Sb", "3k", 0.8098, 0.1902, 0.5]], "relaxed_in": "r²SCAN", "starting_structure": "a calculated one, made by putting other elements into a structure from the Materials Project or the Crystallography Open Database and relaxing it with the learned potential PET-OMat"}, "ground_state": {"method": "r²SCAN", "program": "dft", "energy_above_hull_meV_per_atom": 0, "magnetic_order": "none"}, "notes_on_the_results": {"notes": ["By Löwdin's projections, Sb1's valence shell holds 1.49 s and 3.29 p electrons, of which the p orbital along the axis of Vzz holds 1.12 electrons, and the two across it 1.08 each on average; Sb2's valence shell holds 1.49 s and 3.36 p electrons, of which the p orbital along the axis of Vzz holds 1.06 electrons, and the two across it 1.15 each on average. These counts move charge from anions to cations, so they compare only between sites with like neighbours, and to about 0.03 electron. In our tests an imbalance of under 0.2 electron followed the gradient poorly. In a few test crystals an s electron was worth about −19 mm/s of shift, and a p electron +1."]}, "run_times": {"this_property": ["r²SCAN single point with electric field gradients (11 atoms, 1,296 k-points): 14 s on 16 vCPUs (AMD EPYC).", "r²SCAN single point with electric field gradients (11 atoms, 637 k-points): 39 s on 4 vCPUs (AMD EPYC).", "r²SCAN single point (11 atoms, 637 k-points): 52 s on 4 vCPUs (AMD EPYC).", "Together these used 9.8 vCPU-minutes."]}}